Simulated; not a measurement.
{"formula": "TiFeRhGa", "space_group": "F-43m", "property": "magnetic ground state among collinear orders", "method": {"name": "r²SCAN", "program": "dft", "known_error": "On metals of V to Ni other than oxides and halides in our tests, it told rightly whether a magnet has a net moment or is an antiferromagnet in 82 of 96, made strong magnets' net moments 14% too large on average, and gave moments to 13 of 22 that have no magnetic order. Its competing phases and elements may have used one too. Put on one zero, their energies agreed within 0.13 meV per atom in nine of ten, but about one magnetic run in fifty ended in another state."}, "notes": ["The moments are spins alone, and a site's is that within a sphere whose radius is about 0.4 of its atom's shortest bond.", "r²SCAN puts the magnetic metals Cr, Fe and Co too low in energy beside many of their compounds, so one that has been made can seem unstable, most of all where that element is among its competing phases.", "r²SCAN can give a metal moments that are too large, or that the real one lacks, and can choose the wrong order."], "structure": {"cell": {"a": 5.943}, "sites": [["Ti", "4a", 0, 0, 0], ["Fe", "4c", 0.25, 0.25, 0.25], ["Rh", "4d", 0.75, 0.75, 0.75], ["Ga", "4b", 0.5, 0.5, 0.5]], "relaxed_in": "r²SCAN", "starting_structure": "a calculated one from the Open Quantum Materials Database"}, "values": {"magnetic_order": "antiferromagnetic", "kind_of_order_is_decided_in_this_method": true, "net_moment_μB_per_formula_unit": 0.0, "site_moments_μB": {"Ti": [0.08, -0.08], "Fe": [0.93, -0.93]}}, "ground_state": {"method": "r²SCAN", "program": "dft", "energy_above_hull_meV_per_atom": 24}, "notes_on_the_results": {"notes": ["Spins are opposed in half of the Fe–Fe pairs at 4.20 Å and in all at 5.94 Å. The spins form alternating (111) layers, 3.4 Å apart.", "This is the lowest state found from six collinear starts. With the two compared states relaxed and with the full k-points, this state lies 15.1 meV per Fe below the state without moments."]}}